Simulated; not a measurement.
{"formula": "Nb3W4Cr", "space_group": "P4/mmm", "property": "plasma frequency and Fermi velocity", "method": {"name": "r²SCAN", "program": "The DFT code and BoltzTraP2 26.3.1", "known_error": "In our tests on 28 metals, its plasma frequencies missed the measured ones by 13% in the median and were mostly too high, most of all in the magnets Fe and FeSn, at 1.7 and 2.6 times the measured."}, "notes": ["BoltzTraP2 interpolated the bands from 2541 irreducible k-points. The sums over the Fermi surface are at 300 K, without spin–orbit coupling. The plasma frequency is Drude's, unscreened. All electrons are taken to have one mean free path λ, which isn't calculated. Correlations that make electrons heavier are left out.", "The remaining notes are on the crystal's structure and ground state.", "r²SCAN puts the magnetic metals Cr, Fe and Co too low in energy beside many of their compounds, so one that has been made can seem unstable, most of all where that element is among its competing phases."], "values": {"plasma_frequency_eV": 6.83, "rms_fermi_velocity_1e5_m_per_s": 7.87, "resistivity_times_mean_free_path_1e-16_ohm_m2": 8.85, "lowest_plasma_frequency_eV": 5.76, "highest_plasma_frequency_eV": 7.3, "resistivity_times_mean_free_path_along_best_axis_1e-16_ohm_m2": 7.8, "resistivity_times_mean_free_path_along_worst_axis_1e-16_ohm_m2": 12.1}, "structure": {"cell": {"a": 3.174, "c": 12.749}, "sites": [["Nb", "1a", 0, 0, 0], ["Nb", "2g", 0, 0, 0.2558], ["W", "2h", 0.5, 0.5, 0.1291], ["W", "2h", 0.5, 0.5, 0.3858], ["Cr", "1b", 0, 0, 0.5]], "relaxed_in": "r²SCAN", "starting_structure": "a calculated one from the Alexandria database"}, "ground_state": {"method": "r²SCAN", "program": "dft", "energy_above_hull_meV_per_atom": 104, "magnetic_order": "none"}, "notes_on_the_results": {"notes": ["The plasma frequency is 7.30 eV in the ab plane and 5.76 along c, with a root mean square of 6.83. On their own k-mesh, these sums have 0.46 states per eV and atom at the Fermi level.", "The resistivity times λ is 7.80 × 10⁻¹⁶ Ω m² in the ab plane and 12.1 along c, with a harmonic mean of 8.85."]}, "run_times": {"this_property": ["r²SCAN single point with band energies, 2 runs (8 atoms, 324 k-points): 9 s (bands at 77 k-points) and 15 s (bands at 180 k-points) on 4 vCPUs (AMD EPYC).", "r²SCAN single point with band energies, 8 runs (8 atoms, 324 k-points): from 8 s (bands at 396 k-points) to 19 s (bands at 320 k-points) on 16 vCPUs (AMD EPYC), summing to 1.7 min.", "BoltzTraP2, band interpolation and Boltzmann transport, 5 runs (8 atoms): from 10 s (9 bands, 77 irreducible k-points) to 56 s (9 bands, 2,541 irreducible k-points) on 4 vCPUs (AMD EPYC), summing to 1.7 min.", "Together these used 36 vCPU-minutes."]}}